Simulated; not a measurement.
{"material": "amorphous Hf₅₂Sc₄₈ oxynitride with 50% N", "nominal_atomic_percent": {"Hf": 21.59, "N": 29.24, "O": 29.24, "Sc": 19.93}, "how_its_cells_were_made": "The learned potential PET-MAD-S 1.6 cooled 6 melts of about 100 atoms (starting temperature 4300 to 4500 K) at 96 to 290 K/ps, with its pressure corrected to DFT's, to 45% of their starting temperature, and then to 300 K in a few ps. VASP, in r²SCAN+rVV10 without spin, then relaxed each glass's atoms and volume at 0 K. Springs kept the hot anions from pairing. So fast a quench leaves more disorder than a real glass has, and the composition may really crystallise or unmix.", "cell": "Number 5 of 6. One cell's values scatter about the glass's.", "atoms_in_the_cell": {"Hf": 21, "N": 28, "O": 30, "Sc": 20}, "structure": {"method": "A learned potential's quench, last relaxed in r²SCAN+rVV10 by our DFT code.", "cubic_cell_side_angstrom": 10.818, "positions_angstrom": {"Hf": [[6.87, 0.53, 0.68], [2.86, 4.51, 9.9], [4.54, 4.29, 3.59], [1.28, 7.01, 7.0], [6.34, 7.02, 5.94], [1.52, 1.67, 2.57], [6.68, 3.93, 0.63], [9.34, 1.57, 5.89], [10.23, 6.11, 4.79], [1.3, 2.22, 8.55], [6.62, 1.47, 3.57], [1.71, 4.94, 2.44], [1.4, 10.11, 7.74], [6.3, 10.25, 6.0], [9.2, 9.35, 5.58], [10.22, 4.56, 0.21], [10.08, 1.48, 0.05], [1.31, 4.0, 5.86], [4.08, 5.06, 6.78], [9.67, 3.0, 3.11], [0.83, 7.05, 10.03]], "N": [[0.39, 0.37, 9.41], [10.62, 1.28, 3.9], [0.21, 2.93, 1.48], [3.54, 5.96, 2.76], [5.49, 8.47, 4.83], [5.42, 5.35, 5.22], [2.78, 2.35, 9.99], [8.16, 2.68, 4.48], [6.07, 2.29, 1.69], [10.79, 5.34, 6.73], [1.37, 5.33, 0.41], [10.6, 10.57, 6.45], [4.72, 4.48, 10.73], [8.08, 0.27, 7.02], [0.95, 6.66, 3.47], [2.38, 6.5, 8.83], [5.33, 0.74, 7.28], [2.44, 0.99, 7.31], [9.89, 5.99, 9.56], [10.24, 7.69, 6.07], [5.19, 0.37, 4.58], [7.89, 10.51, 4.26], [2.48, 5.96, 5.78], [5.64, 10.46, 2.01], [10.41, 3.12, 9.61], [0.27, 4.2, 4.08], [5.18, 6.65, 7.69], [3.0, 3.2, 2.47]], "O": [[8.64, 4.32, 1.62], [2.55, 0.83, 4.24], [6.68, 7.49, 1.96], [6.12, 4.94, 2.41], [9.47, 7.08, 1.64], [1.22, 8.51, 0.52], [8.46, 8.61, 9.31], [3.27, 3.51, 5.38], [2.39, 3.96, 7.88], [6.99, 6.02, 10.75], [8.24, 2.91, 7.11], [0.31, 8.37, 8.5], [5.56, 1.12, 10.07], [4.52, 7.76, 10.73], [8.2, 6.15, 4.51], [2.07, 8.84, 6.25], [7.86, 5.63, 7.41], [7.68, 8.45, 6.64], [8.59, 1.47, 1.69], [10.35, 9.26, 3.8], [0.03, 2.67, 6.84], [5.6, 3.74, 7.53], [2.27, 9.09, 3.36], [7.41, 3.52, 9.63], [3.0, 9.78, 9.19], [0.3, 0.19, 1.39], [8.35, 0.8, 9.87], [2.93, 0.54, 1.48], [8.16, 9.67, 1.32], [5.59, 2.82, 4.66]], "Sc": [[1.17, 10.27, 4.77], [9.22, 10.31, 8.58], [9.4, 10.71, 2.74], [6.92, 3.88, 5.8], [2.92, 7.29, 4.22], [6.94, 1.78, 8.32], [3.99, 1.57, 5.74], [4.0, 0.76, 8.78], [4.08, 2.21, 0.84], [1.78, 10.35, 0.09], [6.68, 9.14, 3.05], [9.53, 4.23, 8.0], [8.1, 7.81, 0.31], [3.91, 10.38, 3.17], [7.86, 6.01, 2.56], [5.02, 6.41, 1.18], [0.43, 8.17, 2.36], [9.13, 7.21, 7.91], [3.98, 7.86, 8.95], [6.42, 5.24, 8.83]]}}, "density": {"method": "The volume that VASP's r²SCAN+rVV10 gave after the learned potential's quench.", "known_error": "It was 4% from the measured density (root mean square) in 45 oxide glasses and dense films.", "g_per_cm3": 7.24}, "thermal_conductivity": {"method": "Calculated by the harmonic theory of Allen and Feldman, in r²SCAN+rVV10 without spin, by our plane-wave PAW DFT code. That relaxed the cell's atoms again at its volume, to 0.003 eV/Å, and found its force constants by perturbation theory, at 500 eV and Γ. They were interpolated to 4×4×4 wavevectors, with the long-ranged forces of the Born charges. A mode's diffusivity sums its couplings to the others by the heat flux, and we gave that sum's delta function a Gaussian's standard deviation of 1.2 meV, which is four spacings of the lower half of the modes. The modes have Bose–Einstein statistics, and the structure is frozen at every temperature. Anharmonicity, the long free paths of sound waves, any electrons' heat and a film's interfaces are left out.", "known_error": "It usually reads low, and it failed its check on films. For about 55 bulk oxide glasses at room temperature, it gave a median 0.8 of the measured value, and 0.65 to 1.1 for eight in ten. About a quarter of those were measured as diffusivities, which we multiplied by our own heat capacities. For 19 oxide and nitride films the median was 0.8 too, but that range was 0.5 to 1.6, and it predicted the changes between one laboratory's films no better than assuming none. In–Zn and In–Ga–Zn oxides read 0.45 to 0.75, and no oxide of Hf or Zr could be checked. Other temperatures are nearly unchecked, and the cold values can be much lower still, as Si₃N₄'s was at 100 K.", "cautions": ["Some of these results are doubtful; see the notes after them."], "at_300_k_w_per_m_k": 0.89, "along_x_y_and_z_at_300_k_w_per_m_k": [0.867, 0.894, 0.909], "by_temperature_w_per_m_k": {"100 K": 0.428, "150 K": 0.601, "200 K": 0.731, "250 K": 0.824, "300 K": 0.89, "400 K": 0.971, "500 K": 1.02, "600 K": 1.04}, "notes_on_the_results": {"cautions": ["In this cell, the Bragg reflections are near or over our limit for a glass, so there may be some crystalline order."]}}, "dielectric_response": {"method": "Perturbation theory in r²SCAN+rVV10 by our DFT code, on a shifted 2×2×2 mesh, with the ions' part from the harmonic modes at Γ. One soft mode can dominate that part in a cell.", "known_error": "These weren't themselves checked against measurements. In 356 oxide cells both constants were a median 2% above those of a method in VASP, whose static constant erred by about 25% against measured oxides. That one was 1.6 to 1.8 times too high for five of nine films with much La or Zr, and only 0.4 to 0.6 of the four highest measured constants, those of Nb₂O₅, SrTa₂O₆, LaLuO₃ and a bismuth borate.", "electronic_dielectric_constant": 5.92, "static_dielectric_constant": 24.6, "mean_born_charges_e": {"Hf": 4.69, "N": -3.28, "O": -2.73, "Sc": 3.77}}, "notes_on_the_results": {"remarks": ["3 of the 6 melts showed Bragg peaks at first, and ended amorphous only when cooled again, faster."]}, "run_times": ["r²SCAN+rVV10 relaxation, perturbation theory with a field and Allen–Feldman sums in our DFT code (99 atoms): 838 s on 16 vCPUs (AMD EPYC)."]}